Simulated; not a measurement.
{"material": "Ru on AlGaAs₂(110)", "family": "semiconductors under one contact", "design": {"semiconductor": "AlGaAs2", "face": "(110)", "contact": "Ru"}, "name": "Ru on AlGaAs₂(110)", "semiconductor": "AlGaAs2", "semiconductor_face": "(110)", "contact": "Ru", "contact_structure": "hcp", "contact_space_group": "P6_3/mmc", "spin": "none, so any magnetic order is left out", "terminating_element": null, "segregated_element": null, "method": "Periodic cells of alternating semiconductor and contact, each with two interfaces and its own orientation of the contact, which takes the strain. The learned potential PET-MAD chose each cell's endings and arrangement. Our DFT code then relaxed all but the semiconductor's middle in r²SCAN (PAW, 480 eV). A barrier joins r²SCAN's Fermi level to the bulk's HSE06 band edges through the electrostatic potential in that middle, with spin–orbit coupling in the valence edge. It and the interface energy are means of the cell's two interfaces. The interface energy is against the bulk semiconductor and the strained contact, whose strain energy is the learned potential's, at the chemical potentials given, which are in the middle of any range that is left free, and against the pure element for any added atoms. That with no reservoir has each cell at the potentials that favour it least, of those that the two crystals allow with the difference between the two mixed elements held as given. A relaxation has settled once its forces are under 0.12 eV/Å and the next step promises under 0.03 eV, or once they are under 0.35 eV/Å and two steps have gained under 0.03 eV.", "check_against_measurements": {"summary": "The calculated electron barriers were compared with 84 published values, for cleanly laid metals and a few silicides on 16 semiconductors, and their difference between two semiconductors under one contact was 0.42 eV off (root mean square), or 0.38 eV without two partly finished cases. Diamond, SiC, GaN and ZnO were then set aside, as their barriers had been 0.6 to 1.2 eV off in separate checks of changing the contact, and on the other eleven it was 0.30 eV off, against 0.58 eV for predicting none, with barriers that were 0.16 eV too low on average, and nearly 0.4 eV on ZnS, ZnTe and CdTe. The difference between two contacts on one III–V crystal was worse than predicting none, and so was that between two nitrides or other such compounds on Si or Ge. On Ge, counting a later comparison, six of the seven contacts that were calculated under 0.35 eV measure 0.49 to 0.60. The ordered alloys, InAs, GaSb, AlSb, AlP, BP, BAs, BeTe, CdSe, the polar faces of CdS, compound contacts on any of these but Si and Ge, hole barriers, interface energies and the effect of changing the face are unchecked.", "properties": {"electron barrier": {"bar": "missed, with an error in a change of 0.42 eV, against a bar of 0.40 and 1.50 for predicting no change, once two partly finished cases are counted", "least_change_taken_as_resolved": "0.45 eV"}}, "failed": {"a barrier's change between two contacts on one III–V crystal": "an error in a change of 0.22 eV, against a bar of 0.40 and 0.17 for predicting no change", "a barrier's change between two nitrides or other such compounds on Si or Ge": "an error in a change of 0.36 eV, against a bar of 0.40 and 0.26 for predicting no change"}}, "notes": ["arsenic's chemical potential is against its layers as r²SCAN relaxed them, which lie much further apart than in grey arsenic", "every interface is clean and at 0 K; the search lets the outer 3 to 4 Å of each crystal mix, which for a reactive metal can take up most or all of the contact, as that may be only 11 Å thick", "the search is short and can miss the lowest arrangement, and the barriers have no image lowering or band bending", "the k-mesh is shifted to leave out the zone's centre, so states at a band's very edge aren't sampled; a negative barrier means that the Fermi level lies in the band, and its size is rough", "VASP supplied the band edges' small steps from the k-mesh to the true extrema, and the spin–orbit shift", "the two mixed elements' chemical potentials differ as the energies of formation of AlAs and GaAs do, or as nearly as the contact allows", "AlGaAs₂ is an ordered crystal, which stands for the alloy with equal parts", "a parent compound's calculated gap is 0.2 to 0.4 eV too narrow, so this crystal's is probably narrower than the real alloy's"], "electron_barrier_eV": 0.58, "hole_barrier_eV": 1.16, "hse06_band_gap_eV": 1.74, "interface_energy_J_per_m2": 1.34, "interface_energy_with_no_reservoir_J_per_m2": 1.45, "values_are": "means over the cells", "cells_without_a_result": 0, "barrier_standard_error_eV": 0.13, "barrier_standard_error_is": "from these cells' scatter", "chemical_potentials_against_the_elements_eV": {"Al": -0.79, "Ga": -0.45, "As": -0.45, "Ru": 0.0}, "cells": [{"contact_face": "(0001)", "contact_strains_percent": [2.2, -4.1], "area_angstrom2": 68.3, "formula": "Al21As39Ga21Ru84", "electron_barrier_eV": 0.58, "hole_barrier_eV": 1.16, "interface_energy_J_per_m2": 1.21, "rough_electron_barriers_at_the_semiconductors_upper_and_lower_faces_from_the_field_in_its_middle_eV": [0.85, 0.32], "k_mesh": [4, 4, 1], "largest_force_eV_per_angstrom": 0.076, "relaxation_settled": true, "thickest_mixed_layer_angstrom": 0.5, "contact_atoms": 84, "contact_atoms_over_3.6_angstrom_from_the_semiconductors": 52, "structure_from_the_learned_potential": {"lattice_angstrom": [[4.015, 5.667, 0.0], [-8.029, 5.667, 0.0], [0.189, 3.921, 43.463]], "species": ["Ru", "Ru", "Ru", "Ru", "Ru", "Ru", "Ru", "Ru", "Ru", "Ru", "Ru", "Al", "Al", "Ru", "Ru", "Ru", "Ru", "Ru", "Ru", "Ru", "Ru", "Ru", "As", "As", "Al", "As", "Ga", "Ga", "As", "As", "As", "Ga", "Ga", "Ga", "Al", "Al", "Al", "As", "As", "As", "Ga", "As", "Ga", "As", "Ga", "As", "Al", "Al", "Al", "As", "As", "As", "Ga", "As", "Ga", "As", "Ga", "As", "Al", "Al", "Al", "As", "As", "As", "Ga", "As", "Ga", "As", "Ga", "As", "Al", "Al", "Al", "As", "As", "As", "Ga", "As", "Ga", "As", "Ga", "As", "As", "As", "As", "Al", "Al", "Al", "Ga", "Ga", "Ga", "As", "As", "As", "Ga", "As", "As", "Al", "As", "Ru", "Al", "Ru", "Ru", "Ru", "Ru", "Ru", "Ru", "Ru", "Al", "Ru", "Ru", "Ru", "Ru", "Ru", "Ru", "Ru", "Ru", "Ru", "Ru", "Ru", "Ru", "Ru", "Ru", "Ru", "Ru", "Ru", "Ru", "Ru", "Ru", "Ru", "Ru", "Ru", "Ru", "Ru", "Ru", "Ru", "Ru", "Ru", "Ru", "Ru", "Ru", "Ru", "Ru", "Ru", "Ru", "Ru", "Ru", "Ru", "Ru", "Ru", "Ru", "Ru", "Ru", "Ru", "Ru", "Ru", "Ru", "Ru", "Ru", "Ru", "Ru", "Ru", "Ru", "Ru", "Ru"], "cartesian_positions_angstrom": [[-6.352, 5.611, -16.508], [-4.547, 3.581, -16.471], [-3.088, 8.704, -16.462], [-0.167, 2.024, -16.44], [-1.23, 6.61, -16.44], [-5.621, 8.218, -16.414], [-1.985, 4.068, -16.392], [1.307, 7.151, -16.381], [3.133, 5.087, -16.384], [0.603, 4.574, -16.334], [-3.801, 6.132, -16.331], [-1.613, 8.095, -14.393], [-6.727, 7.171, -14.359], [-3.354, 10.229, -14.336], [-0.594, 3.508, -14.302], [-3.16, 3.015, -14.29], [-4.968, 5.009, -14.274], [0.22, 6.081, -14.244], [-4.154, 7.639, -14.221], [2.825, 6.591, -14.213], [-2.355, 5.552, -14.183], [1.994, 4.041, -13.878], [-4.469, 10.845, -12.356], [0.186, 4.574, -12.294], [-1.821, 2.401, -12.285], [-3.667, 4.452, -12.277], [-2.792, 7.11, -12.247], [-5.404, 8.08, -12.136], [-5.954, 7.025, -10.034], [-1.982, 7.027, -9.996], [1.99, 7.223, -9.991], [0.065, 5.68, -10.055], [-4.073, 11.447, -9.991], [-3.969, 5.532, -9.975], [-6.01, 8.486, -8.031], [-2.041, 8.498, -8.02], [-1.993, 2.878, -7.963], [-4.025, 9.919, -8.076], [0.029, 4.245, -8.057], [-4.035, 4.184, -7.981], [-4.015, 5.667, -6.022], [-2.007, 7.089, -6.022], [4.015, 5.667, -6.022], [-6.022, 7.089, -6.022], [0.0, 5.667, -6.022], [-2.007, 1.422, -6.022], [-2.007, 8.5, -4.015], [2.007, 2.833, -4.015], [-2.007, 2.833, -4.015], [-4.015, 4.245, -4.015], [-4.015, 9.911, -4.015], [0.0, 4.245, -4.015], [-4.015, 5.667, -2.007], [-2.007, 7.089, -2.007], [4.015, 5.667, -2.007], [-6.022, 7.089, -2.007], [0.0, 5.667, -2.007], [-2.007, 1.422, -2.007], [-2.007, 8.5, 0.0], [-6.022, 8.5, 0.0], [-2.007, 2.833, 0.0], [-4.015, 4.245, 0.0], [-4.015, 9.911, 0.0], [0.0, 4.245, 0.0], [-4.015, 5.667, 2.007], [-2.007, 7.089, 2.007], [4.015, 5.667, 2.007], [-6.022, 7.089, 2.007], [0.0, 5.667, 2.007], [-2.007, 1.422, 2.007], [-2.007, 8.5, 4.015], [-6.022, 8.5, 4.015], [-2.007, 2.833, 4.015], [-4.015, 4.245, 4.015], [-4.015, 9.911, 4.015], [0.0, 4.245, 4.015], [-4.015, 5.667, 6.022], [-2.007, 7.089, 6.022], [4.015, 5.667, 6.022], [-6.022, 7.089, 6.022], [0.0, 5.667, 6.022], [-2.007, 1.422, 6.022], [-4.04, 4.215, 8.008], [-3.997, 9.869, 8.031], [0.008, 4.267, 8.056], [-2.013, 2.91, 7.944], [-6.023, 8.508, 8.022], [-2.003, 8.397, 8.119], [-4.105, 11.408, 9.912], [-3.837, 5.658, 9.963], [-0.111, 5.802, 9.987], [1.955, 7.187, 9.928], [-5.962, 6.962, 9.957], [-2.032, 7.265, 10.296], [-5.413, 7.914, 12.071], [0.031, 4.523, 12.183], [-4.584, 10.742, 12.249], [-1.918, 2.321, 12.216], [-3.733, 4.492, 12.282], [1.839, 3.908, 13.729], [-1.836, 7.94, 14.011], [2.653, 6.435, 14.128], [-3.357, 2.88, 14.154], [-5.161, 4.886, 14.183], [-2.504, 5.444, 14.187], [0.058, 5.941, 14.18], [-0.739, 3.391, 14.188], [-4.358, 7.475, 14.211], [-6.915, 7.05, 14.219], [-3.546, 10.064, 14.253], [1.497, 5.369, 16.252], [-1.809, 2.283, 16.271], [-3.646, 4.384, 16.29], [-1.064, 4.887, 16.295], [-4.739, 8.98, 16.294], [0.747, 2.848, 16.312], [-2.883, 6.934, 16.338], [-0.358, 7.455, 16.34], [-5.446, 6.407, 16.349], [-8.008, 5.896, 16.352], [-2.147, 9.48, 16.402], [0.048, 5.926, 18.45], [-0.698, 3.347, 18.45], [2.582, 6.439, 18.448], [-1.784, 7.977, 18.473], [-2.519, 5.412, 18.467], [-3.247, 2.84, 18.45], [-3.62, 10.041, 18.465], [-4.342, 7.477, 18.474], [-5.067, 4.899, 18.479], [1.857, 3.875, 18.453], [-6.903, 6.976, 18.436], [-1.07, 4.874, 20.597], [-1.802, 2.297, 20.601], [1.484, 5.39, 20.61], [-2.897, 6.929, 20.62], [-3.622, 4.351, 20.611], [-0.337, 7.445, 20.612], [-4.726, 8.994, 20.608], [-5.457, 6.419, 20.613], [-2.167, 9.508, 20.617], [0.75, 2.816, 20.608], [-8.008, 5.909, 20.603], [0.033, 5.931, 22.757], [-0.699, 3.356, 22.751], [2.589, 6.449, 22.75], [-1.788, 7.988, 22.76], [-2.518, 5.407, 22.763], [-3.246, 2.833, 22.761], [-3.612, 10.055, 22.752], [-4.345, 7.47, 22.753], [-5.069, 4.893, 22.755], [1.859, 3.871, 22.749], [-6.899, 6.958, 22.752], [-1.072, 4.866, 24.908], [-1.805, 2.305, 24.916], [1.484, 5.407, 24.913], [-2.892, 6.928, 24.903], [-3.616, 4.342, 24.912], [-0.342, 7.459, 24.912], [-4.71, 9.002, 24.882], [-5.453, 6.403, 24.917], [-2.174, 9.509, 24.9], [0.739, 2.815, 24.885], [-8.014, 5.894, 24.896]]}, "structure_relaxed_in_r2scan": {"lattice_angstrom": [[4.015, 5.667, 0.0], [-8.029, 5.667, 0.0], [0.164, 3.912, 43.446]], "species": ["Ru", "Ru", "Ru", "Ru", "Ru", "Ru", "Ru", "Ru", "Ru", "Ru", "Ru", "Al", "Al", "Ru", "Ru", "Ru", "Ru", "Ru", "Ru", "Ru", "Ru", "Ru", "As", "As", "Al", "As", "Ga", "Ga", "As", "As", "As", "Ga", "Ga", "Ga", "Al", "Al", "Al", "As", "As", "As", "Ga", "As", "Ga", "As", "Ga", "As", "Al", "Al", "Al", "As", "As", "As", "Ga", "As", "Ga", "As", "Ga", "As", "Al", "Al", "Al", "As", "As", "As", "Ga", "As", "Ga", "As", "Ga", "As", "Al", "Al", "Al", "As", "As", "As", "Ga", "As", "Ga", "As", "Ga", "As", "As", "As", "As", "Al", "Al", "Al", "Ga", "Ga", "Ga", "As", "As", "As", "Ga", "As", "As", "Al", "As", "Ru", "Al", "Ru", "Ru", "Ru", "Ru", "Ru", "Ru", "Ru", "Al", "Ru", "Ru", "Ru", "Ru", "Ru", "Ru", "Ru", "Ru", "Ru", "Ru", "Ru", "Ru", "Ru", "Ru", "Ru", "Ru", "Ru", "Ru", "Ru", "Ru", "Ru", "Ru", "Ru", "Ru", "Ru", "Ru", "Ru", "Ru", "Ru", "Ru", "Ru", "Ru", "Ru", "Ru", "Ru", "Ru", "Ru", "Ru", "Ru", "Ru", "Ru", "Ru", "Ru", "Ru", "Ru", "Ru", "Ru", "Ru", "Ru", "Ru", "Ru", "Ru", "Ru", "Ru", "Ru", "Ru"], "cartesian_positions_angstrom": [[-6.344, 5.611, -16.494], [-4.541, 3.584, -16.487], [-3.069, 8.69, -16.476], [-0.146, 2.014, -16.45], [-1.224, 6.616, -16.449], [-5.62, 8.225, -16.423], [-1.976, 4.074, -16.384], [1.331, 7.131, -16.37], [3.137, 5.086, -16.39], [0.612, 4.572, -16.348], [-3.8, 6.126, -16.334], [-1.618, 8.091, -14.399], [-6.721, 7.175, -14.354], [-3.388, 10.226, -14.355], [-0.595, 3.497, -14.309], [-3.169, 3.031, -14.307], [-4.974, 5.004, -14.304], [0.228, 6.087, -14.253], [-4.151, 7.64, -14.232], [2.823, 6.581, -14.222], [-2.358, 5.55, -14.215], [1.97, 4.058, -13.852], [-4.457, 10.841, -12.344], [0.145, 4.634, -12.296], [-1.823, 2.407, -12.295], [-3.69, 4.462, -12.287], [-2.791, 7.112, -12.258], [-5.383, 8.089, -12.134], [-5.966, 7.03, -10.022], [-1.996, 7.006, -9.986], [1.979, 7.223, -9.993], [0.06, 5.669, -10.039], [-4.086, 11.453, -9.986], [-3.989, 5.53, -9.962], [-6.006, 8.485, -8.036], [-2.046, 8.489, -8.035], [-1.991, 2.876, -7.978], [-4.022, 9.926, -8.061], [0.034, 4.246, -8.034], [-4.038, 4.18, -7.962], [-4.015, 5.667, -6.022], [-2.007, 7.089, -6.022], [4.015, 5.667, -6.022], [-6.022, 7.089, -6.022], [0.0, 5.667, -6.022], [-2.007, 1.422, -6.022], [-2.007, 8.5, -4.015], [2.007, 2.833, -4.015], [-2.007, 2.833, -4.015], [-4.015, 4.245, -4.015], [-4.015, 9.911, -4.015], [0.0, 4.245, -4.015], [-4.015, 5.667, -2.007], [-2.007, 7.089, -2.007], [4.015, 5.667, -2.007], [-6.022, 7.089, -2.007], [0.0, 5.667, -2.007], [-2.007, 1.422, -2.007], [-2.007, 8.5, 0.0], [-6.022, 8.5, 0.0], [-2.007, 2.833, 0.0], [-4.015, 4.245, 0.0], [-4.015, 9.911, 0.0], [0.0, 4.245, 0.0], [-4.015, 5.667, 2.007], [-2.007, 7.089, 2.007], [4.015, 5.667, 2.007], [-6.022, 7.089, 2.007], [0.0, 5.667, 2.007], [-2.007, 1.422, 2.007], [-2.007, 8.5, 4.015], [-6.022, 8.5, 4.015], [-2.007, 2.833, 4.015], [-4.015, 4.245, 4.015], [-4.015, 9.911, 4.015], [0.0, 4.245, 4.015], [-4.015, 5.667, 6.022], [-2.007, 7.089, 6.022], [4.015, 5.667, 6.022], [-6.022, 7.089, 6.022], [0.0, 5.667, 6.022], [-2.007, 1.422, 6.022], [-4.044, 4.219, 7.992], [-3.991, 9.879, 8.019], [0.012, 4.268, 8.043], [-2.013, 2.911, 7.955], [-6.018, 8.512, 8.03], [-2.002, 8.398, 8.122], [-4.101, 11.416, 9.912], [-3.844, 5.668, 9.951], [-0.119, 5.808, 9.974], [1.951, 7.179, 9.926], [-5.967, 6.986, 9.959], [-2.031, 7.27, 10.285], [-5.349, 7.945, 12.077], [0.051, 4.564, 12.199], [-4.555, 10.717, 12.252], [-1.941, 2.302, 12.224], [-3.734, 4.508, 12.259], [1.832, 3.945, 13.777], [-1.837, 7.917, 14.016], [2.684, 6.414, 14.138], [-3.362, 2.881, 14.168], [-5.141, 4.872, 14.216], [-2.525, 5.407, 14.204], [0.073, 5.947, 14.201], [-0.74, 3.398, 14.195], [-4.355, 7.458, 14.212], [-6.893, 7.074, 14.236], [-3.544, 10.074, 14.28], [1.506, 5.377, 16.267], [-1.811, 2.297, 16.277], [-3.638, 4.379, 16.297], [-1.065, 4.893, 16.288], [-4.73, 8.978, 16.294], [0.746, 2.844, 16.348], [-2.881, 6.936, 16.344], [-0.365, 7.458, 16.345], [-5.458, 6.429, 16.365], [-7.996, 5.905, 16.375], [-2.16, 9.483, 16.408], [0.038, 5.924, 18.448], [-0.712, 3.353, 18.444], [2.561, 6.454, 18.435], [-1.791, 7.97, 18.462], [-2.517, 5.399, 18.454], [-3.25, 2.824, 18.433], [-3.625, 10.037, 18.476], [-4.356, 7.481, 18.478], [-5.076, 4.903, 18.475], [1.868, 3.876, 18.443], [-6.907, 6.962, 18.449], [-1.07, 4.879, 20.58], [-1.807, 2.301, 20.609], [1.477, 5.392, 20.623], [-2.905, 6.927, 20.618], [-3.629, 4.347, 20.592], [-0.337, 7.442, 20.607], [-4.728, 8.988, 20.59], [-5.457, 6.419, 20.622], [-2.174, 9.517, 20.6], [0.743, 2.823, 20.582], [-8.011, 5.902, 20.598], [0.024, 5.929, 22.77], [-0.708, 3.362, 22.752], [2.585, 6.442, 22.743], [-1.796, 7.986, 22.728], [-2.524, 5.404, 22.765], [-3.258, 2.836, 22.761], [-3.622, 10.052, 22.762], [-4.351, 7.469, 22.755], [-5.075, 4.888, 22.756], [1.851, 3.863, 22.752], [-6.907, 6.958, 22.741], [-1.084, 4.867, 24.897], [-1.813, 2.306, 24.921], [1.481, 5.397, 24.9], [-2.881, 6.914, 24.913], [-3.621, 4.342, 24.896], [-0.35, 7.464, 24.907], [-4.73, 9.011, 24.872], [-5.456, 6.407, 24.913], [-2.19, 9.493, 24.896], [0.733, 2.816, 24.863], [-8.014, 5.887, 24.879]]}}, {"contact_face": "(0001)", "contact_strains_percent": [2.3, -4.2], "area_angstrom2": 68.3, "formula": "Al21As42Ga24Ru74", "electron_barrier_eV": 0.37, "hole_barrier_eV": 1.37, "interface_energy_J_per_m2": 1.29, "k_mesh": [4, 4, 1], "largest_force_eV_per_angstrom": 0.116, "relaxation_settled": true, "thickest_mixed_layer_angstrom": 0.4, "contact_atoms": 74, "contact_atoms_over_3.6_angstrom_from_the_semiconductors": 44, "structure_from_the_learned_potential": {"lattice_angstrom": [[4.015, 5.667, 0.0], [-8.029, 5.667, 0.0], [-3.723, -1.388, 43.286]], "species": ["Ru", "Ru", "Ru", "Ru", "Ru", "Ru", "Ru", "Ru", "Ru", "Ru", "Ru", "Al", "Ru", "Ru", "Al", "Ru", "Ru", "Ru", "Ru", "Ru", "Ru", "Ru", "Ga", "As", "Al", "As", "As", "Ga", "As", "As", "Ga", "As", "Ga", "Ga", "Al", "Al", "Al", "As", "As", "As", "Ga", "As", "Ga", "As", "Ga", "As", "Al", "Al", "Al", "As", "As", "As", "Ga", "As", "Ga", "As", "Ga", "As", "Al", "Al", "Al", "As", "As", "As", "Ga", "As", "Ga", "As", "Ga", "As", "Al", "Al", "Al", "As", "As", "As", "Ga", "As", "Ga", "As", "Ga", "As", "As", "As", "As", "Al", "Al", "Al", "Ga", "Ga", "Ga", "As", "As", "As", "Al", "As", "As", "As", "Al", "Al", "Ga", "Ga", "Ga", "As", "As", "As", "Ru", "Ru", "Ru", "Ru", "Ru", "Ru", "Ga", "Ru", "Ru", "Ru", "Ru", "Ru", "Ru", "Ru", "Ru", "Ru", "Ru", "Ru", "Ru", "Ru", "Ru", "Ru", "Ru", "Ru", "Ru", "Ru", "Ru", "Ru", "Ru", "Ru", "Ru", "Ru", "Ru", "Ru", "Ru", "Ru", "Ru", "Ru", "Ru", "Ru", "Ru", "Ru", "Ru", "Ru", "Ru", "Ru", "Ru", "Ru", "Ru", "Ru", "Ru", "Ru", "Ru", "Ru", "Ru"], "cartesian_positions_angstrom": [[-4.489, 6.649, -16.424], [-4.829, 9.249, -16.389], [0.941, 2.013, -16.391], [-1.925, 5.61, -16.393], [0.225, 7.182, -16.39], [-2.289, 8.193, -16.369], [2.806, 6.1, -16.331], [0.611, 4.576, -16.323], [-4.134, 4.109, -16.319], [-1.563, 3.037, -16.32], [-6.679, 5.106, -16.247], [-5.501, 7.916, -14.388], [1.76, 7.273, -14.318], [-0.376, 5.8, -14.274], [-2.91, 6.757, -14.25], [-0.696, 8.354, -14.212], [-2.58, 4.226, -14.196], [-0.07, 3.156, -14.18], [-7.748, 6.251, -14.164], [-3.273, 9.3, -14.113], [-5.1, 5.376, -14.109], [2.131, 4.743, -13.967], [-6.221, 6.681, -12.28], [0.352, 4.652, -12.28], [-1.654, 2.794, -12.23], [-4.239, 10.434, -12.216], [-4.052, 4.228, -12.191], [-2.123, 8.313, -12.137], [-2.06, 7.038, -10.078], [2.062, 7.257, -10.072], [0.074, 5.789, -10.092], [-5.978, 6.998, -9.944], [-4.007, 5.524, -9.998], [-4.067, 11.376, -9.906], [-2.017, 8.456, -8.04], [-1.973, 2.87, -7.992], [-6.05, 8.539, -8.001], [0.01, 4.313, -8.097], [-4.023, 9.868, -8.015], [-4.018, 4.178, -7.987], [-4.015, 5.667, -6.022], [-2.007, 7.089, -6.022], [4.015, 5.667, -6.022], [-6.022, 7.089, -6.022], [0.0, 5.667, -6.022], [-2.007, 1.422, -6.022], [-2.007, 8.5, -4.015], [2.007, 2.833, -4.015], [-2.007, 2.833, -4.015], [-4.015, 4.245, -4.015], [-4.015, 9.911, -4.015], [0.0, 4.245, -4.015], [-4.015, 5.667, -2.007], [-2.007, 7.089, -2.007], [4.015, 5.667, -2.007], [-6.022, 7.089, -2.007], [0.0, 5.667, -2.007], [-2.007, 1.422, -2.007], [-2.007, 8.5, 0.0], [-6.022, 8.5, 0.0], [-2.007, 2.833, 0.0], [-4.015, 4.245, 0.0], [-4.015, 9.911, 0.0], [0.0, 4.245, 0.0], [-4.015, 5.667, 2.007], [-2.007, 7.089, 2.007], [4.015, 5.667, 2.007], [-6.022, 7.089, 2.007], [0.0, 5.667, 2.007], [-2.007, 1.422, 2.007], [-2.007, 8.5, 4.015], [-6.022, 8.5, 4.015], [-2.007, 2.833, 4.015], [-4.015, 4.245, 4.015], [-4.015, 9.911, 4.015], [0.0, 4.245, 4.015], [-4.015, 5.667, 6.022], [-2.007, 7.089, 6.022], [4.015, 5.667, 6.022], [-6.022, 7.089, 6.022], [0.0, 5.667, 6.022], [-2.007, 1.422, 6.022], [-4.022, 9.881, 8.031], [-4.003, 4.254, 8.035], [-0.015, 4.231, 8.04], [-1.992, 8.51, 8.017], [-2.013, 2.822, 8.018], [-6.041, 8.486, 8.03], [-4.006, 5.736, 9.983], [-0.027, 5.671, 10.022], [-4.023, 11.274, 10.037], [1.998, 7.026, 10.014], [-6.059, 7.063, 10.054], [-1.988, 7.13, 10.069], [-2.017, 2.829, 11.932], [-3.954, 4.358, 11.997], [0.028, 4.189, 12.017], [-4.052, 9.815, 12.058], [-1.92, 8.575, 12.055], [-6.038, 8.366, 12.119], [-3.803, 5.509, 14.164], [-0.904, 4.614, 14.184], [-4.132, 10.905, 14.213], [-6.067, 7.026, 14.233], [-2.057, 1.923, 14.24], [-1.453, 7.658, 14.306], [-2.02, 5.943, 15.914], [0.291, 7.487, 16.007], [2.851, 6.432, 16.158], [-4.491, 6.984, 16.199], [-6.624, 5.438, 16.223], [-1.568, 3.341, 16.209], [0.707, 4.921, 16.231], [1.014, 2.393, 16.245], [-4.792, 9.517, 16.273], [-2.359, 8.568, 16.31], [-4.168, 4.331, 16.312], [-3.455, 5.771, 18.291], [-1.286, 7.299, 18.29], [-0.56, 2.185, 18.306], [-4.194, 10.924, 18.318], [-3.105, 3.168, 18.312], [-6.035, 6.83, 18.331], [-0.948, 4.772, 18.344], [1.262, 6.298, 18.348], [-5.682, 4.252, 18.372], [-3.862, 8.338, 18.383], [1.659, 3.729, 18.397], [2.829, 6.447, 20.485], [-1.553, 3.357, 20.475], [-4.094, 4.381, 20.491], [-6.669, 5.423, 20.504], [0.627, 4.901, 20.466], [-1.922, 5.933, 20.476], [-4.471, 6.944, 20.494], [1.0, 2.323, 20.5], [0.266, 7.474, 20.47], [-2.274, 8.496, 20.487], [-4.83, 9.538, 20.513], [-4.208, 10.935, 22.635], [-0.557, 2.173, 22.633], [-3.106, 3.196, 22.625], [-5.659, 4.23, 22.628], [1.631, 3.721, 22.645], [-0.923, 4.746, 22.639], [-3.47, 5.776, 22.64], [-6.03, 6.81, 22.636], [1.263, 6.291, 22.628], [-1.284, 7.318, 22.632], [-3.835, 8.355, 22.636], [2.82, 6.451, 24.799], [-1.556, 3.355, 24.789], [-4.097, 4.375, 24.775], [-6.647, 5.412, 24.788], [0.632, 4.887, 24.786], [-1.906, 5.925, 24.783], [-4.472, 6.973, 24.777], [1.018, 2.327, 24.79], [0.271, 7.478, 24.776], [-2.281, 8.495, 24.776], [-4.842, 9.534, 24.783]]}, "structure_relaxed_in_r2scan": {"lattice_angstrom": [[4.015, 5.667, 0.0], [-8.029, 5.667, 0.0], [-3.737, -1.385, 43.266]], "species": ["Ru", "Ru", "Ru", "Ru", "Ru", "Ru", "Ru", "Ru", "Ru", "Ru", "Ru", "Al", "Ru", "Ru", "Al", "Ru", "Ru", "Ru", "Ru", "Ru", "Ru", "Ru", "Ga", "As", "Al", "As", "As", "Ga", "As", "As", "Ga", "As", "Ga", "Ga", "Al", "Al", "Al", "As", "As", "As", "Ga", "As", "Ga", "As", "Ga", "As", "Al", "Al", "Al", "As", "As", "As", "Ga", "As", "Ga", "As", "Ga", "As", "Al", "Al", "Al", "As", "As", "As", "Ga", "As", "Ga", "As", "Ga", "As", "Al", "Al", "Al", "As", "As", "As", "Ga", "As", "Ga", "As", "Ga", "As", "As", "As", "As", "Al", "Al", "Al", "Ga", "Ga", "Ga", "As", "As", "As", "Al", "As", "As", "As", "Al", "Al", "Ga", "Ga", "Ga", "As", "As", "As", "Ru", "Ru", "Ru", "Ru", "Ru", "Ru", "Ga", "Ru", "Ru", "Ru", "Ru", "Ru", "Ru", "Ru", "Ru", "Ru", "Ru", "Ru", "Ru", "Ru", "Ru", "Ru", "Ru", "Ru", "Ru", "Ru", "Ru", "Ru", "Ru", "Ru", "Ru", "Ru", "Ru", "Ru", "Ru", "Ru", "Ru", "Ru", "Ru", "Ru", "Ru", "Ru", "Ru", "Ru", "Ru", "Ru", "Ru", "Ru", "Ru", "Ru", "Ru", "Ru", "Ru", "Ru", "Ru"], "cartesian_positions_angstrom": [[-4.479, 6.631, -16.445], [-4.817, 9.238, -16.403], [0.953, 2.005, -16.394], [-1.936, 5.605, -16.391], [0.258, 7.167, -16.371], [-2.305, 8.188, -16.384], [2.773, 6.095, -16.341], [0.609, 4.558, -16.338], [-4.15, 4.106, -16.321], [-1.566, 3.018, -16.308], [-6.641, 5.087, -16.267], [-5.466, 7.913, -14.406], [1.768, 7.276, -14.3], [-0.38, 5.781, -14.281], [-2.909, 6.749, -14.234], [-0.688, 8.322, -14.238], [-2.574, 4.216, -14.204], [-0.047, 3.11, -14.153], [-7.762, 6.21, -14.242], [-3.235, 9.298, -14.112], [-5.12, 5.401, -14.085], [2.128, 4.759, -13.972], [-6.325, 6.791, -12.325], [0.309, 4.672, -12.278], [-1.706, 2.763, -12.22], [-4.24, 10.435, -12.227], [-4.044, 4.279, -12.144], [-2.066, 8.348, -12.125], [-2.035, 7.058, -10.059], [2.055, 7.242, -10.05], [0.07, 5.772, -10.077], [-5.999, 7.003, -9.959], [-3.999, 5.565, -10.002], [-4.068, 11.365, -9.911], [-2.01, 8.47, -8.047], [-1.979, 2.874, -7.999], [-6.055, 8.523, -8.022], [0.012, 4.309, -8.065], [-4.028, 9.868, -7.998], [-4.016, 4.207, -7.982], [-4.015, 5.667, -6.022], [-2.007, 7.089, -6.022], [4.015, 5.667, -6.022], [-6.022, 7.089, -6.022], [0.0, 5.667, -6.022], [-2.007, 1.422, -6.022], [-2.007, 8.5, -4.015], [2.007, 2.833, -4.015], [-2.007, 2.833, -4.015], [-4.015, 4.245, -4.015], [-4.015, 9.911, -4.015], [0.0, 4.245, -4.015], [-4.015, 5.667, -2.007], [-2.007, 7.089, -2.007], [4.015, 5.667, -2.007], [-6.022, 7.089, -2.007], [0.0, 5.667, -2.007], [-2.007, 1.422, -2.007], [-2.007, 8.5, 0.0], [-6.022, 8.5, 0.0], [-2.007, 2.833, 0.0], [-4.015, 4.245, 0.0], [-4.015, 9.911, 0.0], [0.0, 4.245, 0.0], [-4.015, 5.667, 2.007], [-2.007, 7.089, 2.007], [4.015, 5.667, 2.007], [-6.022, 7.089, 2.007], [0.0, 5.667, 2.007], [-2.007, 1.422, 2.007], [-2.007, 8.5, 4.015], [-6.022, 8.5, 4.015], [-2.007, 2.833, 4.015], [-4.015, 4.245, 4.015], [-4.015, 9.911, 4.015], [0.0, 4.245, 4.015], [-4.015, 5.667, 6.022], [-2.007, 7.089, 6.022], [4.015, 5.667, 6.022], [-6.022, 7.089, 6.022], [0.0, 5.667, 6.022], [-2.007, 1.422, 6.022], [-4.019, 9.894, 8.016], [-3.999, 4.264, 8.024], [-0.009, 4.242, 8.031], [-1.99, 8.512, 8.029], [-2.01, 2.824, 8.031], [-6.036, 8.49, 8.042], [-3.996, 5.738, 9.991], [-0.025, 5.663, 10.035], [-4.017, 11.286, 10.032], [1.999, 7.029, 10.008], [-6.048, 7.07, 10.046], [-1.978, 7.134, 10.059], [-2.023, 2.83, 11.944], [-3.953, 4.363, 11.985], [0.019, 4.184, 12.013], [-4.043, 9.826, 12.013], [-1.917, 8.586, 12.054], [-6.032, 8.38, 12.124], [-3.843, 5.486, 14.173], [-0.864, 4.648, 14.217], [-4.13, 10.792, 14.236], [-6.038, 7.056, 14.223], [-2.04, 1.918, 14.25], [-1.454, 7.696, 14.303], [-2.032, 5.961, 15.902], [0.309, 7.482, 16.008], [2.869, 6.453, 16.19], [-4.48, 6.978, 16.244], [-6.652, 5.44, 16.226], [-1.567, 3.348, 16.249], [0.726, 4.904, 16.255], [1.012, 2.373, 16.244], [-4.794, 9.507, 16.274], [-2.36, 8.55, 16.319], [-4.143, 4.331, 16.305], [-3.46, 5.754, 18.309], [-1.298, 7.31, 18.338], [-0.546, 2.181, 18.315], [-4.214, 10.922, 18.318], [-3.133, 3.168, 18.326], [-6.061, 6.835, 18.341], [-0.944, 4.777, 18.358], [1.239, 6.294, 18.356], [-5.673, 4.25, 18.343], [-3.864, 8.346, 18.38], [1.634, 3.719, 18.415], [2.82, 6.453, 20.476], [-1.558, 3.36, 20.466], [-4.098, 4.387, 20.488], [-6.671, 5.429, 20.483], [0.631, 4.911, 20.477], [-1.939, 5.935, 20.473], [-4.476, 6.947, 20.474], [0.985, 2.322, 20.5], [0.266, 7.477, 20.477], [-2.279, 8.508, 20.464], [-4.833, 9.546, 20.496], [-4.21, 10.934, 22.626], [-0.567, 2.175, 22.622], [-3.108, 3.202, 22.625], [-5.665, 4.233, 22.625], [1.625, 3.729, 22.643], [-0.926, 4.742, 22.619], [-3.487, 5.78, 22.661], [-6.027, 6.812, 22.65], [1.26, 6.298, 22.636], [-1.298, 7.325, 22.614], [-3.832, 8.354, 22.626], [2.822, 6.454, 24.776], [-1.569, 3.359, 24.794], [-4.093, 4.376, 24.787], [-6.644, 5.418, 24.766], [0.619, 4.897, 24.775], [-1.913, 5.932, 24.775], [-4.47, 6.97, 24.788], [1.002, 2.337, 24.775], [0.249, 7.48, 24.774], [-2.289, 8.498, 24.77], [-4.848, 9.532, 24.758]]}}, {"contact_face": "(0001)", "contact_strains_percent": [-1.0, -3.2], "area_angstrom2": 91.0, "formula": "Al28As62Ga32Ru120", "electron_barrier_eV": 0.41, "hole_barrier_eV": 1.32, "interface_energy_J_per_m2": 1.39, "k_mesh": [4, 2, 1], "largest_force_eV_per_angstrom": 0.073, "relaxation_settled": true, "thickest_mixed_layer_angstrom": 0.0, "contact_atoms": 120, "contact_atoms_over_3.6_angstrom_from_the_semiconductors": 90, "structure_from_the_learned_potential": {"lattice_angstrom": [[-8.029, 0.0, 0.0], [-4.015, -11.333, 0.0], [1.466, 4.205, 47.75]], "species": ["Ru", "Ru", "Ru", "Ru", "Ru", "Ru", "Ru", "Ru", "Ru", "Ru", "Ru", "Ru", "Ru", "Ru", "Ru", "Ru", "Ru", "Ru", "Ru", "Ru", "Ru", "Ru", "Ru", "Ru", "Ru", "Ru", "Ru", "Ru", "Ru", "Ru", "As", "As", "As", "As", "As", "Ga", "Ga", "Ga", "Ga", "Al", "Al", "As", "Al", "Al", "As", "As", "As", "As", "As", "As", "Ga", "As", "Ga", "Ga", "Ga", "Al", "Al", "Al", "Al", "As", "As", "As", "As", "Ga", "As", "Ga", "As", "Ga", "As", "Ga", "As", "Al", "Al", "Al", "Al", "As", "As", "As", "As", "Ga", "As", "Ga", "As", "Ga", "As", "Ga", "As", "Al", "Al", "Al", "Al", "As", "As", "As", "As", "Ga", "As", "Ga", "As", "Ga", "As", "Ga", "As", "Al", "Al", "Al", "Al", "As", "As", "As", "As", "Ga", "As", "Ga", "As", "Ga", "As", "Ga", "As", "As", "As", "As", "As", "Al", "Al", "Al", "Al", "Ga", "Ga", "Ga", "Ga", "As", "As", "As", "As", "As", "As", "As", "As", "Al", "Al", "Al", "Al", "Ga", "Ga", "Ga", "Ga", "As", "As", "As", "As", "As", "Ru", "Ru", "Ru", "Ru", "Ru", "Ru", "Ru", "Ru", "Ru", "Ru", "Ru", "Ru", "Ru", "Ru", "Ru", "Ru", "Ru", "Ru", "Ru", "Ru", "Ru", "Ru", "Ru", "Ru", "Ru", "Ru", "Ru", "Ru", "Ru", "Ru", "Ru", "Ru", "Ru", "Ru", "Ru", "Ru", "Ru", "Ru", "Ru", "Ru", "Ru", "Ru", "Ru", "Ru", "Ru", "Ru", "Ru", "Ru", "Ru", "Ru", "Ru", "Ru", "Ru", "Ru", "Ru", "Ru", "Ru", "Ru", "Ru", "Ru", "Ru", "Ru", "Ru", "Ru", "Ru", "Ru", "Ru", "Ru", "Ru", "Ru", "Ru", "Ru", "Ru", "Ru", "Ru", "Ru", "Ru", "Ru", "Ru", "Ru", "Ru", "Ru", "Ru", "Ru", "Ru", "Ru", "Ru", "Ru", "Ru", "Ru"], "cartesian_positions_angstrom": [[-6.143, -1.336, -18.545], [-10.166, -8.142, -18.527], [-11.502, -10.402, -18.517], [-7.501, -3.6, -18.515], [-0.811, -1.359, -18.513], [-8.825, -10.409, -18.504], [-3.458, -1.377, -18.494], [-3.488, -5.882, -18.488], [-6.153, -5.896, -18.477], [-8.819, -5.879, -18.481], [-4.802, -3.596, -18.476], [-4.832, -8.14, -18.461], [-7.472, -8.139, -18.462], [-6.152, -10.413, -18.448], [-2.155, -3.605, -18.435], [-6.175, -2.861, -16.448], [-7.493, -5.127, -16.424], [-7.457, -0.596, -16.43], [-4.822, -0.606, -16.412], [-4.826, -5.145, -16.388], [-2.137, -5.155, -16.38], [-4.83, -9.68, -16.384], [-7.466, -9.684, -16.38], [-8.818, -7.396, -16.376], [-10.156, -9.707, -16.372], [-3.479, -7.404, -16.361], [-2.124, -0.611, -16.361], [-8.8, -2.883, -16.325], [-6.156, -7.384, -15.952], [-3.51, -2.883, -15.94], [-10.139, -8.203, -14.518], [-6.137, 0.124, -14.441], [-5.246, -3.744, -14.394], [-6.134, -9.244, -14.36], [-1.873, -3.835, -14.349], [-0.633, -1.098, -14.353], [-3.53, -0.89, -14.29], [-7.795, -6.389, -14.276], [-4.532, -6.458, -14.255], [-5.895, -2.848, -12.124], [-10.083, -8.322, -12.038], [-8.022, -1.595, -12.031], [-6.07, -8.504, -11.982], [-1.965, -3.01, -11.963], [-3.875, -1.477, -11.952], [-8.02, -7.02, -11.924], [-4.121, -7.028, -11.921], [-10.039, -9.928, -10.157], [-6.019, -4.19, -10.052], [-5.997, -9.958, -10.049], [-8.011, -0.041, -10.092], [-2.016, -4.33, -9.954], [-3.997, 0.016, -10.025], [-7.99, -5.628, -9.935], [-4.071, -5.635, -9.923], [-10.033, -8.54, -8.068], [-6.01, -8.53, -8.026], [-2.01, -2.817, -8.012], [-6.026, -2.81, -8.014], [-8.03, -1.413, -8.052], [-4.021, -1.411, -8.037], [-8.015, -7.128, -8.018], [-4.014, -7.127, -8.01], [-8.029, -5.667, -6.022], [-10.037, -9.911, -6.022], [-4.015, -5.667, -6.022], [-6.022, -9.911, -6.022], [-4.015, 0.0, -6.022], [-6.022, -4.245, -6.022], [0.0, 0.0, -6.022], [-2.007, -4.245, -6.022], [-10.037, -8.5, -4.015], [-6.022, -8.5, -4.015], [-6.022, -2.833, -4.015], [-2.007, -2.833, -4.015], [-8.029, -7.089, -4.015], [-4.015, -7.089, -4.015], [-4.015, -1.422, -4.015], [-8.029, -1.422, -4.015], [-8.029, -5.667, -2.007], [-10.037, -9.911, -2.007], [-4.015, -5.667, -2.007], [-6.022, -9.911, -2.007], [-4.015, 0.0, -2.007], [-6.022, -4.245, -2.007], [0.0, 0.0, -2.007], [-2.007, -4.245, -2.007], [-10.037, -8.5, 0.0], [-6.022, -8.5, 0.0], [-6.022, -2.833, 0.0], [-2.007, -2.833, 0.0], [-8.029, -7.089, 0.0], [-4.015, -7.089, 0.0], [-4.015, -1.422, 0.0], [-8.029, -1.422, 0.0], [-8.029, -5.667, 2.007], [-10.037, -9.911, 2.007], [-4.015, -5.667, 2.007], [-6.022, -9.911, 2.007], [-4.015, 0.0, 2.007], [-6.022, -4.245, 2.007], [0.0, 0.0, 2.007], [-2.007, -4.245, 2.007], [-10.037, -8.5, 4.015], [-6.022, -8.5, 4.015], [-6.022, -2.833, 4.015], [-2.007, -2.833, 4.015], [-8.029, -7.089, 4.015], [-4.015, -7.089, 4.015], [-4.015, -1.422, 4.015], [-8.029, -1.422, 4.015], [-8.029, -5.667, 6.022], [-10.037, -9.911, 6.022], [-4.015, -5.667, 6.022], [-6.022, -9.911, 6.022], [-4.015, 0.0, 6.022], [-6.022, -4.245, 6.022], [0.0, 0.0, 6.022], [-2.007, -4.245, 6.022], [-4.009, -1.464, 8.014], [-8.041, -1.464, 8.015], [-8.03, -7.078, 8.045], [-4.02, -7.077, 8.046], [-6.025, -8.472, 8.006], [-10.04, -8.485, 8.015], [-2.01, -2.874, 8.035], [-6.025, -2.873, 8.063], [-3.97, 0.046, 9.917], [-8.084, 0.046, 9.919], [-8.023, -5.69, 10.067], [-4.029, -5.69, 10.067], [-10.041, -9.99, 9.965], [-6.026, -9.85, 10.039], [-2.011, -4.311, 10.064], [-6.026, -4.262, 10.151], [-3.954, -1.348, 11.909], [-8.09, -1.348, 11.912], [-3.977, -7.23, 11.997], [-8.073, -7.227, 11.998], [-2.009, -2.825, 11.975], [-10.04, -8.664, 11.977], [-6.024, -2.638, 12.011], [-6.027, -8.579, 12.154], [-3.623, -0.749, 14.247], [-0.398, -0.746, 14.247], [-8.594, -6.628, 14.301], [-3.464, -6.624, 14.301], [-6.028, -9.807, 14.377], [-2.013, -3.49, 14.383], [-10.045, -9.323, 14.391], [-6.027, -5.492, 14.453], [-6.029, -2.495, 14.479], [-2.013, -1.676, 16.032], [-3.358, -8.463, 16.284], [-8.696, -8.464, 16.287], [-10.043, -6.178, 16.319], [-4.69, -10.694, 16.308], [-7.364, -10.694, 16.308], [-7.357, -1.672, 16.336], [-4.698, -1.672, 16.336], [-6.027, -3.946, 16.362], [-10.041, -10.746, 16.345], [-8.706, -3.945, 16.368], [-3.348, -3.946, 16.367], [-7.362, -6.208, 16.398], [-4.694, -6.207, 16.399], [-6.026, -8.44, 16.41], [-10.042, -7.728, 18.39], [-2.012, -3.168, 18.406], [-8.706, -9.997, 18.423], [-11.376, -9.996, 18.422], [-3.331, -0.923, 18.433], [-0.692, -0.923, 18.433], [-6.026, -9.986, 18.45], [-6.026, -0.938, 18.464], [-8.706, -5.46, 18.482], [-7.37, -3.19, 18.474], [-3.347, -5.46, 18.482], [-4.683, -3.191, 18.475], [-7.373, -7.724, 18.496], [-4.68, -7.723, 18.497], [-6.028, -5.465, 18.541], [-3.34, -8.475, 20.624], [-6.026, -8.474, 20.64], [-4.684, -10.738, 20.609], [-8.712, -8.475, 20.624], [-7.368, -10.738, 20.609], [-2.012, -1.667, 20.615], [-10.041, -10.738, 20.62], [-4.678, -1.665, 20.622], [-3.338, -3.931, 20.628], [-7.374, -1.665, 20.622], [-6.027, -3.93, 20.64], [-4.681, -6.203, 20.649], [-8.715, -3.931, 20.628], [-7.372, -6.203, 20.649], [-10.041, -6.213, 20.633], [-11.379, -9.997, 22.774], [-6.025, -9.998, 22.772], [-0.674, -0.927, 22.78], [-8.702, -9.996, 22.775], [-3.346, -0.926, 22.78], [-2.011, -3.188, 22.784], [-6.026, -0.929, 22.778], [-4.684, -3.192, 22.781], [-3.346, -5.458, 22.786], [-7.367, -3.192, 22.782], [-6.024, -5.459, 22.794], [-4.683, -7.729, 22.786], [-8.705, -5.458, 22.788], [-7.366, -7.73, 22.786], [-10.04, -7.729, 22.782], [-3.351, -8.476, 24.939], [-6.022, -8.477, 24.934], [-4.688, -10.74, 24.934], [-8.7, -8.472, 24.939], [-7.361, -10.738, 24.933], [-2.012, -1.67, 24.951], [-10.041, -10.737, 24.933], [-4.685, -1.671, 24.936], [-3.349, -3.936, 24.94], [-7.365, -1.671, 24.944], [-6.024, -3.935, 24.94], [-4.686, -6.204, 24.946], [-8.702, -3.935, 24.939], [-7.36, -6.204, 24.939], [-10.043, -6.204, 24.938], [-11.389, -10.005, 27.095], [-6.02, -10.004, 27.098], [-0.671, -0.923, 27.101], [-8.695, -10.0, 27.084], [-3.355, -0.924, 27.104], [-2.018, -3.199, 27.103], [-6.02, -0.93, 27.083], [-4.685, -3.195, 27.103], [-3.352, -5.456, 27.095], [-7.354, -3.197, 27.103], [-6.02, -5.454, 27.095], [-4.692, -7.726, 27.094], [-8.698, -5.463, 27.082], [-7.345, -7.729, 27.086], [-10.046, -7.728, 27.081]]}, "structure_relaxed_in_r2scan": {"lattice_angstrom": [[-8.029, 0.0, 0.0], [-4.015, -11.333, 0.0], [1.462, 4.21, 47.727]], "species": ["Ru", "Ru", "Ru", "Ru", "Ru", "Ru", "Ru", "Ru", "Ru", "Ru", "Ru", "Ru", "Ru", "Ru", "Ru", "Ru", "Ru", "Ru", "Ru", "Ru", "Ru", "Ru", "Ru", "Ru", "Ru", "Ru", "Ru", "Ru", "Ru", "Ru", "As", "As", "As", "As", "As", "Ga", "Ga", "Ga", "Ga", "Al", "Al", "As", "Al", "Al", "As", "As", "As", "As", "As", "As", "Ga", "As", "Ga", "Ga", "Ga", "Al", "Al", "Al", "Al", "As", "As", "As", "As", "Ga", "As", "Ga", "As", "Ga", "As", "Ga", "As", "Al", "Al", "Al", "Al", "As", "As", "As", "As", "Ga", "As", "Ga", "As", "Ga", "As", "Ga", "As", "Al", "Al", "Al", "Al", "As", "As", "As", "As", "Ga", "As", "Ga", "As", "Ga", "As", "Ga", "As", "Al", "Al", "Al", "Al", "As", "As", "As", "As", "Ga", "As", "Ga", "As", "Ga", "As", "Ga", "As", "As", "As", "As", "As", "Al", "Al", "Al", "Al", "Ga", "Ga", "Ga", "Ga", "As", "As", "As", "As", "As", "As", "As", "As", "Al", "Al", "Al", "Al", "Ga", "Ga", "Ga", "Ga", "As", "As", "As", "As", "As", "Ru", "Ru", "Ru", "Ru", "Ru", "Ru", "Ru", "Ru", "Ru", "Ru", "Ru", "Ru", "Ru", "Ru", "Ru", "Ru", "Ru", "Ru", "Ru", "Ru", "Ru", "Ru", "Ru", "Ru", "Ru", "Ru", "Ru", "Ru", "Ru", "Ru", "Ru", "Ru", "Ru", "Ru", "Ru", "Ru", "Ru", "Ru", "Ru", "Ru", "Ru", "Ru", "Ru", "Ru", "Ru", "Ru", "Ru", "Ru", "Ru", "Ru", "Ru", "Ru", "Ru", "Ru", "Ru", "Ru", "Ru", "Ru", "Ru", "Ru", "Ru", "Ru", "Ru", "Ru", "Ru", "Ru", "Ru", "Ru", "Ru", "Ru", "Ru", "Ru", "Ru", "Ru", "Ru", "Ru", "Ru", "Ru", "Ru", "Ru", "Ru", "Ru", "Ru", "Ru", "Ru", "Ru", "Ru", "Ru", "Ru", "Ru"], "cartesian_positions_angstrom": [[-6.14, -1.353, -18.52], [-10.165, -8.146, -18.512], [-11.506, -10.409, -18.494], [-7.498, -3.603, -18.48], [-0.81, -1.365, -18.5], [-8.821, -10.416, -18.492], [-3.46, -1.383, -18.483], [-3.476, -5.882, -18.467], [-6.155, -5.89, -18.465], [-8.819, -5.886, -18.468], [-4.811, -3.598, -18.474], [-4.818, -8.152, -18.422], [-7.479, -8.154, -18.441], [-6.148, -10.426, -18.457], [-2.153, -3.609, -18.445], [-6.176, -2.867, -16.413], [-7.494, -5.129, -16.409], [-7.448, -0.604, -16.426], [-4.832, -0.616, -16.428], [-4.818, -5.133, -16.406], [-2.138, -5.141, -16.381], [-4.828, -9.694, -16.381], [-7.469, -9.691, -16.374], [-8.821, -7.389, -16.368], [-10.15, -9.714, -16.37], [-3.466, -7.4, -16.344], [-2.124, -0.63, -16.376], [-8.804, -2.876, -16.321], [-6.135, -7.418, -16.144], [-3.513, -2.891, -15.951], [-10.122, -8.22, -14.504], [-6.139, 0.115, -14.446], [-5.271, -3.751, -14.364], [-6.134, -9.225, -14.367], [-1.861, -3.846, -14.327], [-0.672, -1.064, -14.344], [-3.503, -0.851, -14.297], [-7.752, -6.388, -14.296], [-4.545, -6.445, -14.286], [-5.91, -2.824, -12.123], [-10.084, -8.308, -12.026], [-8.04, -1.576, -12.024], [-6.074, -8.49, -11.992], [-1.98, -2.992, -11.963], [-3.888, -1.464, -11.957], [-8.017, -7.017, -11.937], [-4.129, -7.023, -11.941], [-10.046, -9.913, -10.139], [-6.022, -4.176, -10.048], [-6.002, -9.95, -10.046], [-8.018, -0.035, -10.095], [-2.025, -4.326, -9.953], [-4.004, 0.023, -10.036], [-7.99, -5.618, -9.955], [-4.082, -5.634, -9.946], [-10.035, -8.525, -8.071], [-6.012, -8.522, -8.036], [-2.013, -2.814, -8.024], [-6.027, -2.802, -8.02], [-8.033, -1.402, -8.04], [-4.021, -1.399, -8.028], [-8.016, -7.111, -8.017], [-4.018, -7.112, -8.006], [-8.029, -5.667, -6.022], [-10.037, -9.911, -6.022], [-4.015, -5.667, -6.022], [-6.022, -9.911, -6.022], [-4.015, 0.0, -6.022], [-6.022, -4.245, -6.022], [0.0, 0.0, -6.022], [-2.007, -4.245, -6.022], [-10.037, -8.5, -4.015], [-6.022, -8.5, -4.015], [-6.022, -2.833, -4.015], [-2.007, -2.833, -4.015], [-8.029, -7.089, -4.015], [-4.015, -7.089, -4.015], [-4.015, -1.422, -4.015], [-8.029, -1.422, -4.015], [-8.029, -5.667, -2.007], [-10.037, -9.911, -2.007], [-4.015, -5.667, -2.007], [-6.022, -9.911, -2.007], [-4.015, 0.0, -2.007], [-6.022, -4.245, -2.007], [0.0, 0.0, -2.007], [-2.007, -4.245, -2.007], [-10.037, -8.5, 0.0], [-6.022, -8.5, 0.0], [-6.022, -2.833, 0.0], [-2.007, -2.833, 0.0], [-8.029, -7.089, 0.0], [-4.015, -7.089, 0.0], [-4.015, -1.422, 0.0], [-8.029, -1.422, 0.0], [-8.029, -5.667, 2.007], [-10.037, -9.911, 2.007], [-4.015, -5.667, 2.007], [-6.022, -9.911, 2.007], [-4.015, 0.0, 2.007], [-6.022, -4.245, 2.007], [0.0, 0.0, 2.007], [-2.007, -4.245, 2.007], [-10.037, -8.5, 4.015], [-6.022, -8.5, 4.015], [-6.022, -2.833, 4.015], [-2.007, -2.833, 4.015], [-8.029, -7.089, 4.015], [-4.015, -7.089, 4.015], [-4.015, -1.422, 4.015], [-8.029, -1.422, 4.015], [-8.029, -5.667, 6.022], [-10.037, -9.911, 6.022], [-4.015, -5.667, 6.022], [-6.022, -9.911, 6.022], [-4.015, 0.0, 6.022], [-6.022, -4.245, 6.022], [0.0, 0.0, 6.022], [-2.007, -4.245, 6.022], [-4.006, -1.452, 8.007], [-8.039, -1.452, 8.007], [-8.028, -7.068, 8.036], [-4.017, -7.067, 8.036], [-6.022, -8.466, 8.014], [-10.038, -8.482, 8.026], [-2.008, -2.869, 8.044], [-6.023, -2.861, 8.067], [-3.962, 0.041, 9.935], [-8.085, 0.041, 9.936], [-8.021, -5.686, 10.076], [-4.026, -5.686, 10.077], [-10.038, -9.992, 9.958], [-6.023, -9.848, 10.029], [-2.009, -4.303, 10.06], [-6.024, -4.25, 10.135], [-3.954, -1.352, 11.92], [-8.092, -1.351, 11.923], [-3.976, -7.214, 12.002], [-8.072, -7.213, 12.001], [-2.009, -2.818, 11.989], [-10.038, -8.641, 11.96], [-6.023, -2.636, 12.004], [-6.025, -8.566, 12.146], [-3.633, -0.736, 14.268], [-0.385, -0.732, 14.271], [-8.623, -6.68, 14.323], [-3.423, -6.683, 14.324], [-6.023, -9.767, 14.343], [-2.01, -3.488, 14.378], [-10.036, -9.345, 14.374], [-6.024, -5.477, 14.446], [-6.021, -2.503, 14.488], [-2.01, -1.679, 16.13], [-3.337, -8.466, 16.328], [-8.712, -8.466, 16.328], [-10.038, -6.179, 16.364], [-4.698, -10.694, 16.322], [-7.35, -10.692, 16.314], [-7.343, -1.67, 16.365], [-4.7, -1.672, 16.365], [-6.025, -3.932, 16.388], [-10.038, -10.73, 16.366], [-8.706, -3.932, 16.376], [-3.338, -3.931, 16.377], [-7.357, -6.196, 16.385], [-4.689, -6.198, 16.387], [-6.023, -8.445, 16.388], [-10.036, -7.719, 18.434], [-2.007, -3.172, 18.451], [-8.697, -9.988, 18.429], [-11.379, -9.988, 18.428], [-3.322, -0.916, 18.42], [-0.692, -0.917, 18.422], [-6.024, -9.966, 18.468], [-6.022, -0.921, 18.469], [-8.697, -5.445, 18.473], [-7.371, -3.183, 18.48], [-3.353, -5.441, 18.469], [-4.675, -3.183, 18.485], [-7.366, -7.716, 18.479], [-4.678, -7.716, 18.478], [-6.023, -5.461, 18.526], [-3.34, -8.477, 20.606], [-6.019, -8.476, 20.62], [-4.678, -10.744, 20.581], [-8.701, -8.476, 20.614], [-7.361, -10.742, 20.586], [-2.008, -1.672, 20.607], [-10.036, -10.736, 20.6], [-4.671, -1.667, 20.61], [-3.333, -3.935, 20.626], [-7.367, -1.667, 20.615], [-6.021, -3.936, 20.618], [-4.672, -6.209, 20.624], [-8.702, -3.935, 20.614], [-7.367, -6.209, 20.623], [-10.036, -6.214, 20.606], [-11.379, -9.989, 22.771], [-6.024, -9.989, 22.799], [-0.672, -0.916, 22.771], [-8.699, -9.989, 22.775], [-3.347, -0.917, 22.776], [-2.009, -3.18, 22.797], [-6.023, -0.922, 22.774], [-4.685, -3.184, 22.784], [-3.344, -5.451, 22.779], [-7.369, -3.186, 22.776], [-6.024, -5.451, 22.796], [-4.686, -7.722, 22.772], [-8.703, -5.451, 22.795], [-7.364, -7.719, 22.773], [-10.04, -7.72, 22.79], [-3.351, -8.478, 24.936], [-6.023, -8.48, 24.929], [-4.687, -10.742, 24.918], [-8.7, -8.476, 24.939], [-7.361, -10.741, 24.921], [-2.011, -1.674, 24.951], [-10.04, -10.739, 24.925], [-4.686, -1.673, 24.932], [-3.35, -3.938, 24.941], [-7.363, -1.673, 24.944], [-6.023, -3.938, 24.929], [-4.686, -6.208, 24.931], [-8.7, -3.939, 24.925], [-7.359, -6.206, 24.93], [-10.041, -6.208, 24.938], [-11.39, -9.994, 27.1], [-6.029, -9.991, 27.126], [-0.677, -0.916, 27.097], [-8.703, -9.993, 27.094], [-3.354, -0.92, 27.108], [-2.022, -3.184, 27.117], [-6.027, -0.922, 27.092], [-4.69, -3.185, 27.127], [-3.356, -5.449, 27.09], [-7.363, -3.184, 27.109], [-6.024, -5.447, 27.106], [-4.694, -7.718, 27.091], [-8.705, -5.452, 27.101], [-7.353, -7.719, 27.083], [-10.05, -7.719, 27.102]]}}, {"contact_face": "(10-10)", "contact_strains_percent": [3.1, -4.3], "area_angstrom2": 91.0, "formula": "Al28As52Ga25Ru94", "electron_barrier_eV": 0.94, "hole_barrier_eV": 0.8, "interface_energy_J_per_m2": 1.47, "k_mesh": [4, 2, 1], "largest_force_eV_per_angstrom": 0.076, "relaxation_settled": true, "thickest_mixed_layer_angstrom": 1.5, "contact_atoms": 94, "contact_atoms_over_3.6_angstrom_from_the_semiconductors": 56, "structure_from_the_learned_potential": {"lattice_angstrom": [[4.015, 5.667, 0.0], [-12.044, 5.667, 0.0], [-4.275, 2.496, 40.171]], "species": ["Ru", "Ru", "Ru", "Ru", "Ru", "Ru", "Ru", "Ru", "Ru", "Ru", "Ru", "Ru", "Ru", "Ru", "Ru", "Ru", "Ru", "Ru", "Ru", "Ru", "Ru", "Al", "Ru", "Ru", "Ru", "Ru", "Ru", "Ru", "Ru", "Ru", "Al", "Ru", "As", "Al", "Ga", "Al", "As", "As", "As", "As", "As", "Ga", "As", "As", "Ga", "Ga", "Ga", "Al", "Al", "Al", "Al", "As", "As", "As", "As", "Ga", "As", "Ga", "As", "Ga", "As", "Ga", "As", "Al", "Al", "Al", "Al", "As", "As", "As", "As", "Ga", "As", "Ga", "As", "Ga", "As", "Ga", "As", "Al", "Al", "Al", "Al", "As", "As", "As", "As", "Ga", "As", "Ga", "As", "Ga", "As", "Ga", "As", "Al", "Al", "Al", "Al", "As", "As", "As", "As", "Ga", "As", "Ga", "As", "Ga", "As", "Ga", "As", "As", "As", "As", "As", "Al", "Al", "Al", "Al", "Ga", "Ga", "Ga", "As", "Ga", "As", "As", "As", "As", "As", "Al", "Ru", "Al", "As", "Al", "As", "Ru", "Ru", "Al", "Ru", "Ru", "Ru", "Ru", "Ru", "Ru", "Ru", "Ru", "Ru", "Ru", "Ru", "Ru", "Ru", "Ru", "Ru", "Ru", "Ru", "Ru", "Ru", "Ru", "Ru", "Ru", "Ru", "Ru", "Ru", "Ru", "Ru", "Ru", "Ru", "Ru", "Ru", "Ru", "Ru", "Ru", "Ru", "Ru", "Ru", "Ru", "Ru", "Ru", "Ru", "Ru", "Ru", "Ru", "Ru", "Ru", "Ru", "Ru", "Ru", "Ru", "Ru", "Ru", "Ru", "Ru", "Ru", "Ru", "Ru", "Ru", "Ru", "Ru", "Ru"], "cartesian_positions_angstrom": [[-3.176, 2.823, -16.965], [-1.681, 7.791, -16.957], [-4.187, 7.095, -16.944], [-0.671, 3.543, -16.938], [1.821, 4.227, -16.928], [-6.701, 6.36, -16.908], [-9.193, 5.676, -16.9], [-7.706, 10.616, -16.885], [-2.43, 5.299, -16.204], [-5.949, 8.857, -16.128], [-10.963, 7.425, -16.139], [-8.465, 8.127, -16.119], [-1.438, 1.069, -16.13], [-4.938, 4.609, -16.114], [0.063, 5.989, -16.116], [-7.427, 3.908, -16.085], [-5.433, 6.72, -14.662], [-2.9, 7.444, -14.653], [-1.963, 3.191, -14.642], [3.03, 4.621, -14.634], [-10.427, 5.312, -14.602], [-4.422, 2.51, -14.551], [0.593, 3.841, -14.556], [-7.981, 6.022, -14.438], [-7.233, 8.581, -13.832], [-4.69, 9.076, -13.83], [-0.209, 1.388, -13.827], [1.302, 6.363, -13.836], [-1.225, 5.628, -13.826], [-3.653, 5.12, -13.834], [-9.714, 7.783, -13.655], [-6.131, 4.256, -13.54], [-7.781, 10.61, -12.504], [-6.243, 6.893, -12.364], [-2.111, 7.618, -12.304], [-2.381, 2.612, -12.25], [0.346, 4.698, -12.266], [-8.058, 4.906, -12.166], [-4.366, 4.061, -11.765], [-10.018, 7.361, -10.29], [-1.95, 1.516, -10.058], [-7.897, 11.507, -10.067], [-2.063, 6.922, -9.997], [-6.007, 7.066, -9.958], [0.097, 5.684, -9.955], [-8.168, 5.865, -9.846], [-4.108, 5.553, -9.836], [-10.009, 8.464, -8.095], [-2.042, 8.462, -8.048], [-1.97, 2.833, -8.003], [-6.056, 8.561, -8.008], [-8.042, 9.964, -8.109], [-8.045, 4.237, -8.034], [0.04, 4.223, -8.007], [-4.027, 4.134, -7.906], [-8.029, 5.667, -6.022], [-6.022, 7.089, -6.022], [-4.015, 5.667, -6.022], [-2.007, 7.089, -6.022], [4.015, 5.667, -6.022], [-10.037, 7.089, -6.022], [0.0, 5.667, -6.022], [-2.007, 1.422, -6.022], [-6.022, 8.5, -4.015], [-6.022, 2.833, -4.015], [2.007, 2.833, -4.015], [-2.007, 2.833, -4.015], [-8.029, 4.245, -4.015], [-4.015, 4.245, -4.015], [-8.029, 9.911, -4.015], [0.0, 4.245, -4.015], [-8.029, 5.667, -2.007], [-6.022, 7.089, -2.007], [-4.015, 5.667, -2.007], [-2.007, 7.089, -2.007], [4.015, 5.667, -2.007], [-10.037, 7.089, -2.007], [0.0, 5.667, -2.007], [-2.007, 1.422, -2.007], [-6.022, 8.5, 0.0], [-6.022, 2.833, 0.0], [-10.037, 8.5, 0.0], [-2.007, 2.833, 0.0], [-8.029, 4.245, 0.0], [-4.015, 4.245, 0.0], [-8.029, 9.911, 0.0], [0.0, 4.245, 0.0], [-8.029, 5.667, 2.007], [-6.022, 7.089, 2.007], [-4.015, 5.667, 2.007], [-2.007, 7.089, 2.007], [4.015, 5.667, 2.007], [-10.037, 7.089, 2.007], [0.0, 5.667, 2.007], [-2.007, 1.422, 2.007], [-6.022, 8.5, 4.015], [-6.022, 2.833, 4.015], [-10.037, 8.5, 4.015], [-2.007, 2.833, 4.015], [-8.029, 4.245, 4.015], [-4.015, 4.245, 4.015], [-8.029, 9.911, 4.015], [0.0, 4.245, 4.015], [-8.029, 5.667, 6.022], [-6.022, 7.089, 6.022], [-4.015, 5.667, 6.022], [-2.007, 7.089, 6.022], [4.015, 5.667, 6.022], [-10.037, 7.089, 6.022], [0.0, 5.667, 6.022], [-2.007, 1.422, 6.022], [-8.02, 9.895, 7.976], [-8.019, 4.209, 7.967], [-0.008, 4.279, 8.067], [-4.023, 4.191, 8.059], [-10.05, 8.566, 7.993], [-6.005, 8.486, 8.042], [-1.983, 2.831, 8.061], [-2.021, 8.453, 8.047], [-8.072, 11.55, 9.752], [-8.068, 5.713, 9.866], [0.023, 5.799, 10.004], [-10.002, 7.171, 9.98], [-4.022, 5.567, 10.093], [-6.012, 7.042, 10.052], [-2.077, 7.064, 10.092], [-2.021, 1.611, 10.199], [-7.642, 10.052, 11.745], [-8.162, 4.31, 11.86], [-2.261, 8.398, 12.17], [2.73, 6.152, 12.334], [-5.741, 7.938, 12.336], [-4.21, 4.268, 12.362], [-10.578, 6.952, 12.372], [0.457, 5.136, 12.408], [-5.958, 10.283, 13.578], [0.116, 7.371, 13.74], [-1.427, 2.524, 13.772], [-8.544, 9.584, 13.874], [1.024, 3.221, 13.878], [-7.474, 5.446, 13.887], [-4.945, 6.065, 13.886], [-2.422, 6.68, 13.915], [-3.147, 4.226, 14.603], [-4.185, 8.514, 14.612], [0.261, 0.68, 14.628], [-5.686, 3.546, 14.612], [-9.248, 7.114, 14.644], [-6.74, 7.814, 14.649], [-0.71, 4.992, 14.684], [1.842, 5.645, 14.752], [-7.213, 9.935, 16.126], [-8.722, 4.977, 16.13], [-1.166, 7.109, 16.129], [-3.695, 6.392, 16.16], [-6.198, 5.683, 16.165], [-2.688, 2.132, 16.194], [-0.196, 2.835, 16.202], [-9.744, 9.2, 16.221], [-2.933, 8.87, 16.914], [-5.446, 8.179, 16.925], [-4.442, 3.915, 16.946], [-10.472, 6.727, 16.96], [3.073, 6.03, 16.977], [-1.943, 4.61, 16.97], [-7.967, 7.454, 16.97], [0.543, 5.316, 17.002], [-4.947, 6.038, 18.513], [-7.463, 5.318, 18.495], [-2.439, 6.75, 18.511], [1.056, 3.19, 18.53], [-5.961, 10.277, 18.509], [-1.445, 2.485, 18.539], [-8.465, 9.575, 18.524], [0.068, 7.454, 18.52], [-6.71, 7.8, 19.314], [-9.217, 7.092, 19.322], [-4.199, 8.512, 19.312], [-0.693, 4.976, 19.348], [-11.725, 6.38, 19.346], [-3.203, 4.265, 19.332], [1.82, 5.676, 19.35], [-5.703, 3.557, 19.319], [-6.212, 5.671, 20.88], [-8.715, 4.97, 20.859], [-3.699, 6.386, 20.863], [-0.184, 2.843, 20.889], [-7.206, 9.933, 20.891], [-2.692, 2.134, 20.9], [-9.727, 9.225, 20.885], [-1.188, 7.098, 20.883], [-7.97, 7.446, 21.67], [-10.47, 6.744, 21.695], [-5.444, 8.161, 21.664], [-1.943, 4.615, 21.687], [3.081, 6.042, 21.707], [-4.445, 3.904, 21.699], [0.558, 5.324, 21.714], [-2.948, 8.86, 21.676]]}, "structure_relaxed_in_r2scan": {"lattice_angstrom": [[4.015, 5.667, 0.0], [-12.044, 5.667, 0.0], [-4.26, 2.503, 40.183]], "species": ["Ru", "Ru", "Ru", "Ru", "Ru", "Ru", "Ru", "Ru", "Ru", "Ru", "Ru", "Ru", "Ru", "Ru", "Ru", "Ru", "Ru", "Ru", "Ru", "Ru", "Ru", "Al", "Ru", "Ru", "Ru", "Ru", "Ru", "Ru", "Ru", "Ru", "Al", "Ru", "As", "Al", "Ga", "Al", "As", "As", "As", "As", "As", "Ga", "As", "As", "Ga", "Ga", "Ga", "Al", "Al", "Al", "Al", "As", "As", "As", "As", "Ga", "As", "Ga", "As", "Ga", "As", "Ga", "As", "Al", "Al", "Al", "Al", "As", "As", "As", "As", "Ga", "As", "Ga", "As", "Ga", "As", "Ga", "As", "Al", "Al", "Al", "Al", "As", "As", "As", "As", "Ga", "As", "Ga", "As", "Ga", "As", "Ga", "As", "Al", "Al", "Al", "Al", "As", "As", "As", "As", "Ga", "As", "Ga", "As", "Ga", "As", "Ga", "As", "As", "As", "As", "As", "Al", "Al", "Al", "Al", "Ga", "Ga", "Ga", "As", "Ga", "As", "As", "As", "As", "As", "Al", "Ru", "Al", "As", "Al", "As", "Ru", "Ru", "Al", "Ru", "Ru", "Ru", "Ru", "Ru", "Ru", "Ru", "Ru", "Ru", "Ru", "Ru", "Ru", "Ru", "Ru", "Ru", "Ru", "Ru", "Ru", "Ru", "Ru", "Ru", "Ru", "Ru", "Ru", "Ru", "Ru", "Ru", "Ru", "Ru", "Ru", "Ru", "Ru", "Ru", "Ru", "Ru", "Ru", "Ru", "Ru", "Ru", "Ru", "Ru", "Ru", "Ru", "Ru", "Ru", "Ru", "Ru", "Ru", "Ru", "Ru", "Ru", "Ru", "Ru", "Ru", "Ru", "Ru", "Ru", "Ru", "Ru", "Ru", "Ru"], "cartesian_positions_angstrom": [[-3.2, 2.803, -16.982], [-1.72, 7.785, -16.99], [-4.236, 7.138, -16.942], [-0.711, 3.546, -16.948], [1.796, 4.209, -16.936], [-6.728, 6.343, -16.928], [-9.226, 5.681, -16.92], [-7.732, 10.62, -16.901], [-2.464, 5.295, -16.215], [-5.977, 8.878, -16.091], [-10.994, 7.433, -16.16], [-8.491, 8.119, -16.152], [-1.459, 1.083, -16.108], [-4.971, 4.633, -16.131], [0.034, 5.964, -16.153], [-7.46, 3.885, -16.136], [-5.477, 6.704, -14.659], [-2.917, 7.463, -14.691], [-1.988, 3.22, -14.657], [3.009, 4.622, -14.633], [-10.448, 5.292, -14.598], [-4.428, 2.476, -14.621], [0.565, 3.88, -14.572], [-8.005, 6.009, -14.534], [-7.262, 8.561, -13.84], [-4.686, 9.083, -13.799], [-0.235, 1.407, -13.831], [1.286, 6.356, -13.873], [-1.248, 5.637, -13.849], [-3.696, 5.128, -13.838], [-9.745, 7.776, -13.757], [-6.143, 4.215, -13.618], [-7.81, 10.608, -12.502], [-5.816, 7.41, -12.259], [-2.108, 7.582, -12.32], [-2.348, 2.515, -12.251], [0.316, 4.73, -12.264], [-7.977, 5.055, -12.259], [-4.345, 4.01, -11.798], [-10.019, 7.384, -10.283], [-1.954, 1.498, -10.031], [-7.888, 11.519, -10.045], [-2.068, 6.907, -9.989], [-5.981, 7.041, -9.891], [0.088, 5.669, -9.933], [-8.149, 5.895, -9.9], [-4.093, 5.51, -9.861], [-9.997, 8.462, -8.092], [-2.051, 8.457, -8.054], [-1.97, 2.834, -8.001], [-6.024, 8.573, -7.992], [-8.026, 9.963, -8.094], [-8.027, 4.268, -8.058], [0.046, 4.217, -7.986], [-4.029, 4.129, -7.908], [-8.029, 5.667, -6.022], [-6.022, 7.089, -6.022], [-4.015, 5.667, -6.022], [-2.007, 7.089, -6.022], [4.015, 5.667, -6.022], [-10.037, 7.089, -6.022], [0.0, 5.667, -6.022], [-2.007, 1.422, -6.022], [-6.022, 8.5, -4.015], [-6.022, 2.833, -4.015], [2.007, 2.833, -4.015], [-2.007, 2.833, -4.015], [-8.029, 4.245, -4.015], [-4.015, 4.245, -4.015], [-8.029, 9.911, -4.015], [0.0, 4.245, -4.015], [-8.029, 5.667, -2.007], [-6.022, 7.089, -2.007], [-4.015, 5.667, -2.007], [-2.007, 7.089, -2.007], [4.015, 5.667, -2.007], [-10.037, 7.089, -2.007], [0.0, 5.667, -2.007], [-2.007, 1.422, -2.007], [-6.022, 8.5, 0.0], [-6.022, 2.833, 0.0], [-10.037, 8.5, 0.0], [-2.007, 2.833, 0.0], [-8.029, 4.245, 0.0], [-4.015, 4.245, 0.0], [-8.029, 9.911, 0.0], [0.0, 4.245, 0.0], [-8.029, 5.667, 2.007], [-6.022, 7.089, 2.007], [-4.015, 5.667, 2.007], [-2.007, 7.089, 2.007], [4.015, 5.667, 2.007], [-10.037, 7.089, 2.007], [0.0, 5.667, 2.007], [-2.007, 1.422, 2.007], [-6.022, 8.5, 4.015], [-6.022, 2.833, 4.015], [-10.037, 8.5, 4.015], [-2.007, 2.833, 4.015], [-8.029, 4.245, 4.015], [-4.015, 4.245, 4.015], [-8.029, 9.911, 4.015], [0.0, 4.245, 4.015], [-8.029, 5.667, 6.022], [-6.022, 7.089, 6.022], [-4.015, 5.667, 6.022], [-2.007, 7.089, 6.022], [4.015, 5.667, 6.022], [-10.037, 7.089, 6.022], [0.0, 5.667, 6.022], [-2.007, 1.422, 6.022], [-8.019, 9.899, 7.983], [-8.014, 4.225, 7.976], [0.002, 4.279, 8.055], [-4.0, 4.184, 8.029], [-10.043, 8.553, 8.007], [-5.999, 8.49, 8.046], [-1.96, 2.817, 8.064], [-2.015, 8.47, 8.033], [-8.068, 11.556, 9.765], [-8.059, 5.721, 9.887], [0.04, 5.802, 9.997], [-10.001, 7.166, 10.007], [-4.014, 5.563, 10.057], [-5.995, 7.046, 10.047], [-2.059, 7.069, 10.047], [-2.01, 1.617, 10.208], [-7.63, 9.976, 11.717], [-8.101, 4.293, 11.877], [-2.187, 8.351, 12.151], [2.75, 6.166, 12.371], [-5.712, 7.911, 12.342], [-4.17, 4.278, 12.364], [-10.612, 6.895, 12.39], [0.444, 5.173, 12.425], [-5.959, 10.249, 13.597], [0.095, 7.393, 13.73], [-1.439, 2.522, 13.832], [-8.544, 9.648, 13.869], [1.007, 3.215, 13.877], [-7.494, 5.49, 13.882], [-4.962, 6.053, 13.89], [-2.445, 6.686, 13.911], [-3.162, 4.246, 14.633], [-4.198, 8.493, 14.638], [0.259, 0.68, 14.671], [-5.702, 3.556, 14.627], [-9.26, 7.114, 14.654], [-6.744, 7.821, 14.67], [-0.733, 5.015, 14.701], [1.822, 5.633, 14.748], [-7.225, 9.934, 16.13], [-8.726, 4.973, 16.122], [-1.186, 7.118, 16.122], [-3.713, 6.398, 16.171], [-6.218, 5.663, 16.155], [-2.7, 2.136, 16.222], [-0.214, 2.835, 16.215], [-9.755, 9.209, 16.19], [-2.953, 8.849, 16.917], [-5.465, 8.207, 16.941], [-4.46, 3.917, 16.958], [-10.476, 6.732, 16.972], [3.06, 6.049, 16.983], [-1.953, 4.613, 16.983], [-7.977, 7.48, 16.964], [0.529, 5.34, 17.013], [-4.964, 6.039, 18.517], [-7.474, 5.333, 18.502], [-2.451, 6.753, 18.521], [1.049, 3.191, 18.531], [-5.968, 10.282, 18.516], [-1.458, 2.507, 18.54], [-8.481, 9.59, 18.525], [0.052, 7.464, 18.536], [-6.722, 7.808, 19.323], [-9.23, 7.096, 19.336], [-4.212, 8.511, 19.322], [-0.703, 4.977, 19.36], [-11.74, 6.384, 19.352], [-3.217, 4.266, 19.349], [1.804, 5.679, 19.354], [-5.717, 3.552, 19.334], [-6.221, 5.666, 20.865], [-8.724, 4.969, 20.854], [-3.71, 6.397, 20.858], [-0.193, 2.846, 20.882], [-7.221, 9.941, 20.88], [-2.705, 2.135, 20.88], [-9.735, 9.234, 20.868], [-1.198, 7.095, 20.883], [-7.977, 7.455, 21.676], [-10.473, 6.739, 21.684], [-5.465, 8.162, 21.66], [-1.955, 4.62, 21.683], [3.066, 6.06, 21.692], [-4.458, 3.902, 21.695], [0.555, 5.332, 21.713], [-2.954, 8.861, 21.67]]}}], "notes_on_the_results": {"notes": ["the search could add or remove atoms at the chemical potentials given, as if from a reservoir, and the interface energy includes what that gained; had the two crystals been their only source, with pure elements left over or the alloy's proportions shifted, the same cells would give 1.45 J/m², or less if those elements reacted in turn"]}, "run_times": ["structure search with the learned potential PET-MAD, 6 runs (96 to 242 atoms): 446 to 1,323 s each on 16 vCPUs (AMD EPYC).", "r²SCAN relaxation in our DFT code, 2 runs (161 to 165 atoms): 238 to 656 s each on 16 vCPUs (Intel Xeon).", "r²SCAN single point in our DFT code (165 atoms): 447 s on 60 vCPUs (AMD EPYC).", "r²SCAN single point in our DFT code, 3 runs (161 to 242 atoms): 206 to 318 s each on 60 vCPUs (AMD EPYC).", "r²SCAN relaxation in our DFT code, 2 runs (199 to 242 atoms): 229 to 844 s each on 60 vCPUs (AMD EPYC)."]}